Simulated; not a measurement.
{"series": "Mo adatoms on Si(100), with different endings", "what_changes": "the surface's ending", "about": "These values are gathered from the members' own records, and the series may have further members that aren't given here. A pair of members is compared in the methods that have both. The methods disagree on it if two put it in opposite orders, each by more than any stated margin, and it's otherwise too close to tell if one is within that margin. Signs are counted likewise. A percentage is null where the mean size is within the margin. Agreement between methods doesn't show that they're right.", "quantities": [{"quantity": "adsorption energy, in eV", "methods_and_checks": ["Plane-wave PAW in the DFT code. Sites and paths were searched on a learned potential that was corrected to each member's first method, and were converged in every semilocal one, while any hybrid's values are single points. An adsorption energy is from the clean slab and the free atom, and is negative where the atom binds. Against 26 measured adsorption energies of metal atoms, nearly all on metals, r²SCAN+rVV10's median error is 26% (0.53 eV; always guessing the measured median gives 15%), and it binds too strongly in 21. That misses our mark of 10%."], "members": [{"member": "Si(100)-(2×1), with one Cl on each dimer atom", "note": "Its own record lists a doubt, and the adatom is only metastable on the surface.", "r²SCAN+rVV10": -3.021, "rev-vdW-DF2": -3.75, "PBEsol": -4.551, "HSE06+D3(BJ)": -3.041}, {"member": "Si(100)-(2×1), with one H on each dimer atom", "note": "Its own record lists a doubt, and the adatom is only metastable on the surface. A rearranged structure has an adsorption energy of -3.42 eV in r²SCAN+rVV10. The search's lowest site opens no bond of the surface's caps. A separate start, with the atom inside one of the surface's bonds to H, ended with one Si–H bond open, 0.95 eV higher in r²SCAN+rVV10. That is only a local minimum, and the search itself converged a lower one with such a bond open, 0.15 eV above its lowest site.", "r²SCAN+rVV10": -2.638, "rev-vdW-DF2": -3.341, "PBEsol": -4.081, "HSE06+D3(BJ)": -2.668}, {"member": "Si(100)-(2×1), with one OH and one H on each dimer, and every OH on the same side of the row", "note": "Its own record lists a doubt, and the adatom is only metastable on the surface. A rearranged structure has an adsorption energy of -3.63 eV in r²SCAN+rVV10. Its lowest site has opened a bond of the surface's caps.", "r²SCAN+rVV10": -2.767, "rev-vdW-DF2": -3.607, "PBEsol": -4.46, "HSE06+D3(BJ)": -2.622}, {"member": "bare Si(100), with buckled dimers (p(2×2))", "note": "Its own record lists a doubt, and the adatom is only metastable on the surface. A rearranged structure has an adsorption energy of -5.64 eV in r²SCAN+rVV10.", "r²SCAN+rVV10": -4.281, "rev-vdW-DF2": -5.023, "PBEsol": -5.66, "HSE06+D3(BJ)": -3.908}], "agreement": {"margin": 0.02, "all methods": {"on_each_member's_sign": {"agree": 4, "disagree": 0}, "on_each_pair's_order": {"agree": 5, "disagree": 1}}, "rev-vdW-DF2 against r²SCAN+rVV10": {"on_each_member's_sign": {"agree": 4, "disagree": 0}, "on_each_pair's_order": {"agree": 6, "disagree": 0}, "mean_difference": -0.754, "mean_absolute_difference_as_percent_of_the_mean_size": 23.7, "mean_absolute_difference_in_changes_between_members_as_percent_of_their_mean_size": 8.2}, "PBEsol against r²SCAN+rVV10": {"on_each_member's_sign": {"agree": 4, "disagree": 0}, "on_each_pair's_order": {"agree": 6, "disagree": 0}, "mean_difference": -1.51, "mean_absolute_difference_as_percent_of_the_mean_size": 47.6, "mean_absolute_difference_in_changes_between_members_as_percent_of_their_mean_size": 19.9}, "HSE06+D3(BJ) against r²SCAN+rVV10": {"on_each_member's_sign": {"agree": 4, "disagree": 0}, "on_each_pair's_order": {"agree": 5, "disagree": 1}, "mean_difference": 0.117, "mean_absolute_difference_as_percent_of_the_mean_size": 4.5, "mean_absolute_difference_in_changes_between_members_as_percent_of_their_mean_size": 26.5}}}]}